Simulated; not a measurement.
{"formula": "Ag3NSeO3", "space_group": "R3c", "property": "effective masses", "method": {"name": "r²SCAN without spin–orbit coupling or phonons, as the bare bands' conductivity masses, averaged over each edge's carriers at 300 K", "program": "The DFT code and BoltzTraP2 26.3.1"}, "notes": ["A carrier's mass is the harmonic mean over directions.", "The distance to the next band is the least at one k-point, among the states within 0.1 eV of the edge.", "Coordinates of k are in the reciprocal axes of the conventional cell.", "The remaining notes are on the crystal's structure and ground state.", "r²SCAN puts Cu's and Ag's filled d levels too high, so such a compound's gap is typically 0.8 to 1.5 eV too narrow, and can close."], "caution": "Some of these results are doubtful; see the notes after them.", "values": {"electron_mass_mₑ": 0.47, "electron_masses_by_direction_mₑ": {"in the ab plane": 0.43, "along c": 0.58}, "electron_density_of_states_mass_mₑ": 0.47, "effective_density_of_conduction_states_at_300_K_per_cm3": 8.1e+18, "conduction_bottom_at": "Γ", "distance_to_the_next_conduction_band_eV": 2.98, "hole_mass_mₑ": 2.3, "hole_masses_by_direction_mₑ": {"in the ab plane": 2.8, "along c": 1.6}, "hole_density_of_states_mass_mₑ": 5.7, "effective_density_of_valence_states_at_300_K_per_cm3": 3.4e+20, "valence_top_at": "zone-boundary point k = (0, 0.5, 1)", "distance_to_the_next_valence_band_eV": 0.0}, "structure": {"cell": {"a": 8.459, "c": 11.563}, "sites": [["Ag", "18b", 0.061, 0.2615, 0], ["N", "6a", 0, 0, 0.068], ["Se", "6a", 0, 0, 0.2173], ["O", "18b", 0.0733, 0.2087, 0.2724]], "relaxed_in": "r²SCAN", "starting_structure": "a measured one from the Crystallography Open Database"}, "ground_state": {"method": "r²SCAN", "program": "dft", "energy_above_hull_meV_per_atom": 327, "magnetic_order": "none"}, "notes_on_the_results": {"notes": ["The gap of these bands, 0.94 eV, is well under HSE06's with spin–orbit coupling, 1.84, so their edges may be other states than the real ones, or have other shapes."], "on_the_method": {"known_error": "These bands' gap is far from HSE06's, which our tests don't cover, and a light band's mass can then be off by a factor of two or more."}}, "run_times": {"this_property": ["r²SCAN single point with band energies, 2 runs (16 atoms, 108 k-points): 12 s (bands at 3 k-points) and 24 s (bands at 35 k-points) on 4 vCPUs (AMD EPYC).", "r²SCAN single point with band energies, 4 runs (16 atoms, 108 k-points): from 58 s (bands at 217 k-points) to 1.8 min (bands at 320 k-points) on 16 vCPUs, summing to 5.0 min.", "BoltzTraP2, band interpolation and Boltzmann transport (16 atoms, 5 bands, 474 irreducible k-points): 14 s on 4 vCPUs (AMD EPYC).", "Together these used 84 vCPU-minutes."]}}